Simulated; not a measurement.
{"formula": "BaCa2Si3O9", "space_group": "P-1", "property": "band gap", "method": {"name": "HSE06, without phonons or spin–orbit coupling, but for the values that name the coupling", "program": "dft"}, "values": {"band_gap_eV": 6.51, "gap_type": "direct", "valence_top_at": "Γ", "conduction_bottom_at": "Γ", "least_direct_gap_eV": 6.51, "band_gap_with_spin_orbit_eV": 6.51}, "structure": {"cell": {"a": 6.693, "b": 6.759, "c": 9.622, "alpha": 88.28, "beta": 69.79, "gamma": 77.73}, "sites": [["Ba", "2i", 0.1691, 0.4515, 0.1514], ["Ca", "2i", 0.2261, 0.9379, 0.8277], ["Ca", "2i", 0.2749, 0.2208, 0.4891], ["Si", "2i", 0.2306, 0.7351, 0.4809], ["Si", "2i", 0.2917, 0.9413, 0.1951], ["Si", "2i", 0.3766, 0.4036, 0.7764], ["O", "2i", 0.0385, 0.6407, 0.5866], ["O", "2i", 0.138, 0.8618, 0.3548], ["O", "2i", 0.1534, 0.0087, 0.0892], ["O", "2i", 0.2275, 0.601, 0.8755], ["O", "2i", 0.2337, 0.2669, 0.7366], ["O", "2i", 0.337, 0.8729, 0.5557], ["O", "2i", 0.4001, 0.1134, 0.2328], ["O", "2i", 0.4252, 0.5454, 0.3722], ["O", "2i", 0.4826, 0.7298, 0.1242]], "relaxed_in": "r²SCAN", "starting_structure": "a measured one from the Crystallography Open Database"}, "ground_state": {"method": "r²SCAN", "program": "dft", "energy_above_hull_meV_per_atom": 0, "band_gap_eV": 5.49, "magnetic_order": "none"}, "notes_on_the_results": {"notes": ["Spin–orbit coupling doesn't change the gap in r²SCAN on this structure, and so is taken not to change HSE06's."], "on_the_method": {"known_error": "In our tests on 19 crystals other than halides to which it gave over 6 eV, HSE06 missed the measured gap, mostly an edge of absorption, by 0.65 eV on average, and was usually too narrow."}}, "run_times": {"this_property": ["HSE06 single point with band energies (30 atoms, 18 k-points, bands at 3 k-points): 29 s on 16 vCPUs (AMD EPYC).", "r²SCAN+SOC single point with band energies (30 atoms, 24 k-points, with a search for the band edges over many further k-points): 76 s on 16 vCPUs (Intel Xeon).", "Together these used 28 vCPU-minutes.", "Of these, the runs added for a study of the band edges with spin–orbit coupling (methods run: r²SCAN+SOC) used 20 vCPU-minutes.", "A calculation may also rest on runs that weren't added for it."]}}